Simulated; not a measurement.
{"formula": "Sr2Pd2Al", "space_group": "Fdd2", "property": "phonon-limited electrical resistivity", "method": {"name": "Harmonic phonons and their coupling to the electrons by linear response in r²SCAN, without spin–orbit coupling, and then the Boltzmann equation, whose result our own script scales to the converged plasma energy", "program": "dft", "known_error": "In our tests it gave 0.35 to 1.6 times the measured resistivities of 37 compounds, and typically 0.85 times."}, "notes": ["The mesh of phonons stands for a supercell 12 Å wide. The electrons' smearing of 0.4 eV, with which the phonons were calculated, can hide a weak charge-density wave. For the sums over the Fermi surface, the phonons and their coupling were interpolated onto a much denser mesh.", "The resistivity that is given without an axis is the inverse of the conductivity's mean over directions, the mean free path is a mean too, and the plasma energy a root mean square.", "In our tests on 20 superconductors, λ in r²SCAN was typically 1.5 times the value inferred from experiment."], "caution": "Some of these results are doubtful; see the notes after them.", "structure": {"cell": {"a": 10.397, "b": 15.699, "c": 6.044}, "sites": [["Sr", "16b", 0.082, 0.2008, 0], ["Pd", "16b", 0.0899, 0.1284, 0.4914], ["Al", "8a", 0, 0, 0.2781]], "relaxed_in": "r²SCAN", "starting_structure": "a measured one from the Crystallography Open Database"}, "values": {"resistivity_300K_microohm_cm": 76, "resistivity_by_axis_300K_microohm_cm": {"a": 84, "b": 53, "c": 120}, "resistivity_rise_300K_percent_per_K": 0.35, "resistivity_77K_microohm_cm": 14, "resistivity_of_8nm_wire_along_best_of_three_axes_300K_microohm_cm": 75, "current_weighted_mean_free_path_300K_nm": 5.0, "drude_lifetime_300K_fs": 11, "electronic_thermal_conductivity_by_wiedemann_franz_300K_W_per_m_K": 9.6, "plasma_energy_eV": 2.4, "plasma_energy_by_axis_eV": {"a": 2.4, "b": 2.9, "c": 2.0}, "root_mean_square_fermi_speed_1e6_m_per_s": 0.3, "states_of_both_spins_at_fermi_level_per_eV_per_atom": 0.63, "electron_phonon_coupling_lambda": 0.43, "transport_electron_phonon_coupling": 0.44, "phonon_energy_below_which_half_of_the_transport_coupling_lies_meV": 11, "phonon_energy_below_which_half_of_the_resistivity_at_77K_lies_meV": 9.9}, "ground_state": {"method": "r²SCAN", "program": "dft", "energy_above_hull_meV_per_atom": 0, "magnetic_order": "none"}, "notes_on_the_results": {"notes": ["The density of states is averaged over much less than 0.1 eV, and a mean over that range differs from it.", "In μΩ cm, the resistivity is 1207 times the transport coupling, λ_tr, over the square of the plasma energy in eV, times 0.97 for how fully 300 K excites the phonons, and times 0.89 for the rest: the current favours the states that scatter least, and the bands change within kT of the Fermi level. The rise with temperature and the value at 77 K are by Ziman's formula, which at 77 K lay 10 to 80% above the full Boltzmann equation in our tests.", "The wire is a square one along b, the best of three directions at right angles, whose walls scatter every electron diffusely. Wires in other directions may differ: in our two tests on cubic metals, they gave up to 7% more in NiAl, and about twice as much in ReO₃.", "The mean free path isn't scaled to the converged plasma energy, and its convergence with the mesh for the Fermi surface wasn't checked. With an eighth of the points on the mesh for the Fermi surface, the resistivity comes out 3% lower, and changes by up to 6% along single directions, and the wire's differs by 4%. That is usually mostly the coarser mesh's own error, and no error bar. The full mesh's density of states is within 3% of the converged one. The phonons' own mesh wasn't refined. The phonons were calculated directly at none of the wavevectors that would double the primitive cell, so an instability there could be missed.", "The Fermi level lies on a narrow peak, where the density of states is 25% above its mean over about 0.2 eV either way. The smeared phonons don't feel that peak, and scattering would wash it out, so λ may be too high. Spin fluctuations are left out, and if they are strong here they would add to the resistivity."]}, "run_times": {"this_property": ["r²SCAN single point, 2 runs (10 atoms): 10 s (48 k-points) and 61 s (384 k-points) on 4 vCPUs (AMD EPYC).", "r²SCAN relaxation (10 atoms, 144 k-points, 2 steps): 10 s on 16 vCPUs (AMD EPYC).", "r²SCAN DFPT electron–phonon coupling with its ground state, Boltzmann resistivity and Eliashberg equations (10 atoms, 243 k-points, 9-point q-mesh, 4,608-point fine k- and q-mesh): 2.5 h on 60 vCPUs (Intel Xeon).", "Together these used 148 vCPU-hours."]}}